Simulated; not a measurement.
{"subject": "A step of wet etching: the Ge–Ge bond of Ge(GeH₃)(OH)₂–GeH₃, attacked in water by OH⁻, with no further water molecules", "context": "The cluster is a free molecule that stands for one site of germanium, with no lattice to hold it. The etchant is met in TMAH, KOH and ammonia baths. Clusters and etchants are crossed systematically, so this needn't be a workable etch, and one step's rate isn't a film's etch rate.", "cluster_smiles": "[OH][Ge:1]([OH])([GeH3])[GeH3:2]", "etchant_smiles": "[OH-:3]", "numbered_atoms": "1 is the centre, 2 leaves it, and 3 or an atom like it attacks. Protons on N, O, S and halogens are free to move, so the names are of the starting forms.", "total_charge": -1, "method": {"search": "A learned potential (OrbMol-v2), with a correction for the solvent that we fitted to DFT, searched at random for the complexes, intermediates and saddles, with protons passing directly or by way of the other molecules. It kept only paths on which the named etchant breaks the named bond, though a water may bind the centre too, and which leave the cluster's other bonds whole. So an attack by another of the molecules, on another bond or on a capping group may be faster. Most of that search ran on a quicker network that we taught to copy the potential, which then refined the lowest. All structures are closed shells, so no path by way of radicals, or of the solid's own electrons and holes, was searched.", "structures_and_vibrations": "B3LYP-D4 in PySCF, in a C-PCM continuum of water with SMD's radii (but at least 2 Å for metals), then converged the lowest candidates, followed each saddle downhill to both its ends by relaxations in short steps, and gave the vibrations, by differences of its forces. Its basis is def2-SVP on H to F, and def2-TZVP on heavier atoms without the main groups' f functions, with diffuse functions on N, chalcogens and halogens. Every structure, vibration and energy here is from DFT or beyond. ", "energies": "Final energies are single points by PySCF, in the def2-TZVPD basis with density fitting, in SMD's continuum of water at 25 °C, with SMD18's radii for Br and I and at least 2 Å for each metal. Elements past Kr have def2's scalar-relativistic core potentials, and there is no other relativity, no spin–orbit coupling and no counterpoise correction. The second continuum is C-PCM, with 1.2 times the van der Waals radii (1.32 Å for H, and at least 2.4 Å for metals) and no surface tensions. The values in a vacuum are on the same structures. There most ions with two or more negative charges don't bind their last electrons, which only the basis holds in. CCSD(T) is a composite estimate of its basis limit in a vacuum, with ωB97M-V's solvation energy added: Hartree–Fock in quadruple zeta, MP2's correlation extrapolated from triple and quadruple zeta (both by PySCF), and Psi4's DLPNO-CCSD(T) less its local MP2 in triple zeta, with its normal cut-offs, but for a tight one on pairs and looser ones on triples. The bases are jun-cc-pV(n+d)Z for H, B to F and Al to Cl, cc-pwCVnZ for the d block, and aug-cc-pwCVnZ less its highest diffuse shell for the heavier p block, with core potentials from Cu on. The d block's outer cores and the heavier p block's d shells are correlated, and other cores are frozen. On 14 small reactions of ours, the local approximation was 0.014 eV (0.6% of their mean size) from canonical CCSD(T) on average, and at most 0.04 eV (3%), and bound every complex a little too weakly.", "charges_and_bond_orders": "Charges, Wiberg's bond orders (both in intrinsic atomic orbitals) and frontier levels are ωB97M-V's in SMD. Atoms are numbered by their lines in that point's own structure, and angles are in degrees.", "free_energies": "A free energy adds to each method's energy the zero-point and thermal terms of a rigid rotor and harmonic oscillator, with Grimme's free-rotor entropy for soft modes, at 1 mol/L. Each state is the lowest arrangement that was found for it, with no symmetry number or entropy of conformers, so values are for one bond. Changes of conformer and of hydrogen bonds, the moves of protons away from an intermediate's centre or within the reactants' and products' complexes, and a metal's uptake of water are all taken to be fast.", "barriers_and_rates": "The barrier is the largest rise in free energy along the path, from the separate reactants, their complex, or any intermediate that is reached before that rise's top. B3LYP-D4, with estimated thermal terms, judges which minima off the path are so reached. But where such a minimum seemed deep enough to raise the barrier, and its way in lay within about 30 kJ/mol of that top, ωB97M-V at 25 °C settles it for all methods. Every method's barrier is along the path that is lowest by ωB97M-V, which needn't be its own lowest. Rates are Eyring's, with no tunnelling or recrossing. The continuum is that of pure water at 25 °C at every temperature, which is a rough stand-in for a hot or concentrated bath, and its own entropy is counted in the energy. Bringing molecules together costs a gas's entropy here, so a barrier from the separate reactants probably grows too fast with temperature, by roughly 15 kJ/mol in 100 K, and these rates give no reliable activation energy."}, "known_errors": "These calculations missed their check against measurements, in every method. On 31 measured rates of molecules in water, ωB97M-V's barriers are 13 kJ/mol (17%) off on average, which is over a hundredfold in rate. It orders 49 of 53 clearly different pairs of molecules' rates rightly, but its differences are about as far off as the measured ones are large. Against 19 etch rates of Si, Ge and their compounds, each taken as one site's barrier, it's 27 kJ/mol (30%) off, and orders only 16 of 21 clear pairs rightly, so it doesn't predict selectivities. Its 22 activation energies are 30 kJ/mol (51%) too low on average. No molecule tested an oxidation, fluoride's attack on Si, or any bond of Si or Ge but Si–O, and nothing tested HfO₂, ZrO₂, a low-k film or any III–V compound but AlN. For bonds of Ge, ωB97M-V rightly makes SiGe slower than Si in TMAH, but with a barrier 40 kJ/mol (46%) too high. That of Ge in H₂O₂ is 57 (83%) too high, which wrongly makes it slower than Si there, though it really etches far faster. The continuum alone hydrates a small ion too weakly, so with few waters the separate reactants lie too high, by tens of kJ/mol where there are none, and the levels above them are too low. The barrier can still be much higher, with so little water to carry a proton or hydrate the group that leaves. Water's own path also runs in such a bath, so a barrier above water's doesn't mean that this etchant slows the step. In our own tests, three new searches in place of the one, with an earlier and less thorough way of following them up, moved 102 barriers by 4 kJ/mol (6%) on average, 13 of them by over 10, and by at most 26. Converging and vibrating the structures again in a triple-zeta basis on every atom moved 21 smaller cases' barriers by 1.2 kJ/mol (1.4%) on average, and by at most 4. The forces leave out the grid's response. Adding it, on a finer grid, moved 34 structures' free energies by 0.3 kJ/mol on average (0.4% of a typical barrier), and by at most 3.", "separate_reactants": {"about": "The zero of every level is the cluster alone at 1 mol/L, and the etchant together with its waters at 1 mol/L, each in the continuum.", "cluster": {"centre": "Ge2", "centre's_charge": 0.92, "centre's_neighbours": [{"atoms": "Ge2–Ge5", "group": "GeH₃, which leaves", "length_ang": 2.448, "bond_order": 0.93, "charge": 0.25}, {"atoms": "Ge2–O1", "group": "OH", "length_ang": 1.833, "bond_order": 0.74, "charge": -0.89, "hydrogen_bonds_accepted": 0, "angle_from_the_leaving_atom": 109}, {"atoms": "Ge2–O3", "group": "OH", "length_ang": 1.833, "bond_order": 0.74, "charge": -0.89, "hydrogen_bonds_accepted": 0, "angle_from_the_leaving_atom": 109}, {"atoms": "Ge2–Ge4", "group": "GeH₃", "length_ang": 2.439, "bond_order": 0.95, "charge": 0.28, "angle_from_the_leaving_atom": 123}], "highest_filled_eV": -9.224, "lowest_empty_eV": 0.907}, "etchant_with_its_waters": {"molecules": "OH⁻", "highest_filled_eV": -9.125}}, "mechanism": "associative: the centre takes a new group, and the bond breaks afterwards", "lowest_path_found": [{"point": "the reactants' complex", "molecules": "Ge₃H₇O₂⁻ + H₂O", "free_energy_at_25_C_kJ_per_mol": {"ωB97M-V": -22.9, "PBE0-D3(BJ)": -30.6, "r²SCAN-D4": -37.1, "LC-ωPBE-D3(BJ)": -21.8, "ωB97M-V in C-PCM": -47.1}, "energy_without_thermal_terms_by_ωB97M-V_kJ_per_mol": -55.9, "centre": "Ge2", "centre's_charge": 0.94, "centre's_neighbours": [{"atoms": "Ge2–Ge5", "group": "GeH₃, which leaves", "length_ang": 2.452, "bond_order": 0.91, "charge": 0.21}, {"atoms": "Ge2–O1", "group": "OH", "length_ang": 1.864, "bond_order": 0.66, "charge": -0.92, "hydrogen_bonds_accepted": 0, "angle_from_the_leaving_atom": 101}, {"atoms": "Ge2–O3", "group": "O", "length_ang": 1.747, "bond_order": 1.0, "charge": -1.11, "hydrogen_bonds_accepted": 1, "angle_from_the_leaving_atom": 113}, {"atoms": "Ge2–Ge4", "group": "GeH₃", "length_ang": 2.46, "bond_order": 0.89, "charge": 0.17, "angle_from_the_leaving_atom": 115}], "imaginary_modes_counted_as_real_per_cm": ["19i"]}, {"point": "saddle 1", "what": "Between the two ends of its descents, Ge2–O6 forms and H7 moves from O6 to O1.", "unstable_mode_per_cm": "96i", "that_mode_mostly_changes": ["Ge2–O6", "O6–H7"], "free_energy_at_25_C_kJ_per_mol": {"ωB97M-V": 7.6, "PBE0-D3(BJ)": 8.0, "r²SCAN-D4": -0.3, "LC-ωPBE-D3(BJ)": 12.5, "ωB97M-V in C-PCM": -19.0}, "energy_without_thermal_terms_by_ωB97M-V_kJ_per_mol": -30.7, "centre": "Ge2", "centre's_charge": 0.94, "centre's_neighbours": [{"atoms": "Ge2–Ge5", "group": "GeH₃, which leaves", "length_ang": 2.438, "bond_order": 0.93, "charge": 0.24}, {"atoms": "Ge2–O1", "group": "OH", "length_ang": 1.828, "bond_order": 0.72, "charge": -0.94, "hydrogen_bonds_accepted": 0, "angle_from_the_leaving_atom": 113}, {"atoms": "Ge2–O3", "group": "OH", "length_ang": 1.859, "bond_order": 0.68, "charge": -0.92, "hydrogen_bonds_accepted": 0, "angle_from_the_leaving_atom": 102}, {"atoms": "Ge2–Ge4", "group": "GeH₃", "length_ang": 2.441, "bond_order": 0.92, "charge": 0.23, "angle_from_the_leaving_atom": 121}, {"atoms": "Ge2–O6", "group": "OH", "length_ang": 2.663, "bond_order": 0.14, "charge": -1.12, "hydrogen_bonds_accepted": 1, "angle_from_the_leaving_atom": 83}], "other_changing_bonds": [{"atoms": "O6–H7", "length_ang": 1.729, "bond_order": 0.13}]}, {"point": "intermediate 1", "what": "an adduct", "molecules": "Ge₃H₉O₃⁻", "free_energy_at_25_C_kJ_per_mol": {"ωB97M-V": -15.7, "PBE0-D3(BJ)": -13.6, "r²SCAN-D4": -24.0, "LC-ωPBE-D3(BJ)": -8.0, "ωB97M-V in C-PCM": -48.5}, "energy_without_thermal_terms_by_ωB97M-V_kJ_per_mol": -54.5, "centre": "Ge2", "centre's_charge": 0.97, "centre's_neighbours": [{"atoms": "Ge2–Ge5", "group": "GeH₃, which leaves", "length_ang": 2.454, "bond_order": 0.9, "charge": 0.19}, {"atoms": "Ge2–O1", "group": "OH", "length_ang": 2.015, "bond_order": 0.48, "charge": -0.99, "hydrogen_bonds_accepted": 0, "angle_from_the_leaving_atom": 93}, {"atoms": "Ge2–O3", "group": "OH", "length_ang": 1.978, "bond_order": 0.51, "charge": -0.99, "hydrogen_bonds_accepted": 0, "angle_from_the_leaving_atom": 93}, {"atoms": "Ge2–Ge4", "group": "GeH₃", "length_ang": 2.449, "bond_order": 0.91, "charge": 0.21, "angle_from_the_leaving_atom": 125}, {"atoms": "Ge2–O6", "group": "OH", "length_ang": 1.859, "bond_order": 0.67, "charge": -0.91, "hydrogen_bonds_accepted": 0, "angle_from_the_leaving_atom": 116}]}, {"point": "saddle 2", "what": "Between the two ends of its descents, Ge2–Ge5 breaks.", "unstable_mode_per_cm": "67i", "that_mode_mostly_changes": ["Ge2–Ge5"], "free_energy_at_25_C_kJ_per_mol": {"ωB97M-V": -0.6, "PBE0-D3(BJ)": -1.1, "r²SCAN-D4": -9.5, "LC-ωPBE-D3(BJ)": 15.6, "ωB97M-V in C-PCM": -40.8}, "energy_without_thermal_terms_by_ωB97M-V_kJ_per_mol": -33.4, "centre": "Ge2", "centre's_charge": 1.27, "centre's_neighbours": [{"atoms": "Ge2–Ge5", "group": "GeH₃, which leaves", "length_ang": 3.2, "bond_order": 0.26, "charge": -0.33}, {"atoms": "Ge2–O1", "group": "OH", "length_ang": 1.846, "bond_order": 0.67, "charge": -0.92, "hydrogen_bonds_accepted": 0, "angle_from_the_leaving_atom": 172}, {"atoms": "Ge2–O3", "group": "OH", "length_ang": 1.818, "bond_order": 0.72, "charge": -0.89, "hydrogen_bonds_accepted": 0, "angle_from_the_leaving_atom": 82}, {"atoms": "Ge2–Ge4", "group": "GeH₃", "length_ang": 2.435, "bond_order": 0.9, "charge": 0.25, "angle_from_the_leaving_atom": 82}, {"atoms": "Ge2–O6", "group": "OH", "length_ang": 1.825, "bond_order": 0.71, "charge": -0.89, "hydrogen_bonds_accepted": 0, "angle_from_the_leaving_atom": 82}]}, {"point": "intermediate 2", "what": "an intermediate with the bond broken and a new group on the centre", "molecules": "Ge₂H₆O₃ + GeH₃⁻", "free_energy_at_25_C_kJ_per_mol": {"ωB97M-V": -10.2, "PBE0-D3(BJ)": -8.0, "r²SCAN-D4": -16.3, "LC-ωPBE-D3(BJ)": 6.6, "ωB97M-V in C-PCM": -48.5}, "energy_without_thermal_terms_by_ωB97M-V_kJ_per_mol": -38.7, "centre": "Ge2", "centre's_charge": 1.35, "centre's_neighbours": [{"atoms": "Ge2–Ge5", "group": "GeH₃, which leaves", "length_ang": 4.184, "bond_order": 0, "charge": -0.41}, {"atoms": "Ge2–O1", "group": "OH", "length_ang": 1.793, "bond_order": 0.78, "charge": -0.9, "hydrogen_bonds_accepted": 0, "angle_from_the_leaving_atom": 52}, {"atoms": "Ge2–O3", "group": "OH", "length_ang": 1.81, "bond_order": 0.74, "charge": -0.89, "hydrogen_bonds_accepted": 0, "angle_from_the_leaving_atom": 142}, {"atoms": "Ge2–Ge4", "group": "GeH₃", "length_ang": 2.434, "bond_order": 0.91, "charge": 0.26, "angle_from_the_leaving_atom": 71}, {"atoms": "Ge2–O6", "group": "OH", "length_ang": 1.814, "bond_order": 0.74, "charge": -0.89, "hydrogen_bonds_accepted": 0, "angle_from_the_leaving_atom": 106}]}, {"point": "saddle 3", "what": "Between the two ends of its descents, H7 moves from O1 to Ge5.", "unstable_mode_per_cm": "1319i", "that_mode_mostly_changes": ["O1–H7", "Ge5–H7"], "free_energy_at_25_C_kJ_per_mol": {"ωB97M-V": 26.8, "PBE0-D3(BJ)": 21.4, "r²SCAN-D4": 5.6, "LC-ωPBE-D3(BJ)": 33.2, "ωB97M-V in C-PCM": -8.4}, "energy_without_thermal_terms_by_ωB97M-V_kJ_per_mol": 6.6, "centre": "Ge2", "centre's_charge": 1.33, "centre's_neighbours": [{"atoms": "Ge2–Ge5", "group": "GeH₄, which leaves", "length_ang": 4.097, "bond_order": 0, "charge": -0.04}, {"atoms": "Ge2–O1", "group": "O", "length_ang": 1.747, "bond_order": 0.95, "charge": -1.03, "hydrogen_bonds_accepted": 1, "angle_from_the_leaving_atom": 45}, {"atoms": "Ge2–O3", "group": "OH", "length_ang": 1.83, "bond_order": 0.69, "charge": -0.91, "hydrogen_bonds_accepted": 0, "angle_from_the_leaving_atom": 126}, {"atoms": "Ge2–Ge4", "group": "GeH₃", "length_ang": 2.436, "bond_order": 0.9, "charge": 0.21, "angle_from_the_leaving_atom": 74}, {"atoms": "Ge2–O6", "group": "OH", "length_ang": 1.831, "bond_order": 0.7, "charge": -0.91, "hydrogen_bonds_accepted": 0, "angle_from_the_leaving_atom": 126}], "other_changing_bonds": [{"atoms": "O1–H7", "length_ang": 1.342, "bond_order": 0.3}, {"atoms": "Ge5–H7", "length_ang": 1.766, "bond_order": 0.64}]}, {"point": "the products' complex", "molecules": "Ge₂H₅O₃⁻ + GeH₄", "free_energy_at_25_C_kJ_per_mol": {"ωB97M-V": -30.3, "PBE0-D3(BJ)": -22.9, "r²SCAN-D4": -36.6, "LC-ωPBE-D3(BJ)": -26.9, "ωB97M-V in C-PCM": -39.7}, "energy_without_thermal_terms_by_ωB97M-V_kJ_per_mol": -58.8, "centre": "Ge2", "centre's_charge": 1.32, "centre's_neighbours": [{"atoms": "Ge2–Ge5", "group": "GeH₄, which leaves", "length_ang": 4.457, "bond_order": 0, "charge": 0.4}, {"atoms": "Ge2–O1", "group": "OH", "length_ang": 1.845, "bond_order": 0.65, "charge": -0.92, "hydrogen_bonds_accepted": 0}, {"atoms": "Ge2–O3", "group": "OH", "length_ang": 1.844, "bond_order": 0.65, "charge": -0.92, "hydrogen_bonds_accepted": 0}, {"atoms": "Ge2–Ge4", "group": "GeH₃", "length_ang": 2.448, "bond_order": 0.87, "charge": 0.18}, {"atoms": "Ge2–O6", "group": "O", "length_ang": 1.716, "bond_order": 1.12, "charge": -1.19, "hydrogen_bonds_accepted": 0}]}], "barrier": {"at_25_C_kJ_per_mol": {"ωB97M-V": 49.6, "PBE0-D3(BJ)": 52.0, "r²SCAN-D4": 42.8, "LC-ωPBE-D3(BJ)": 55.0, "ωB97M-V in C-PCM": 40.2}, "range_over_the_methods_kJ_per_mol": 14.8, "that_range_as_percent_of_ωB97M-V's_barrier": 30, "by_ωB97M-V_it_runs": "from the reactants' complex to saddle 3", "its_parts_by_ωB97M-V_kJ_per_mol": {"energy_in_a_vacuum": 34.1, "the_continuum": 28.4, "zero_point_energy": -14.9, "thermal_enthalpy": -2.0, "minus_T_times_entropy": 4.0}, "the_same_rise_by_the_structures'_B3LYP-D4_kJ_per_mol": 61.4}, "rates": [{"celsius": 25, "barrier_by_ωB97M-V_kJ_per_mol": 49.6, "log10_of_the_rate_per_second_with_1_mol_per_L_of_etchant": {"ωB97M-V": 4.1, "PBE0-D3(BJ)": 3.7, "r²SCAN-D4": 5.3, "LC-ωPBE-D3(BJ)": 3.2, "ωB97M-V in C-PCM": 5.8}, "log10_of_the_dilute_rate_constant_from_the_separate_reactants_by_ωB97M-V_L_per_mol_s": 8.1}, {"celsius": 80, "barrier_by_ωB97M-V_kJ_per_mol": 50.1, "log10_of_the_rate_per_second_with_1_mol_per_L_of_etchant": {"ωB97M-V": 5.5, "PBE0-D3(BJ)": 5.1, "r²SCAN-D4": 6.5, "LC-ωPBE-D3(BJ)": 4.7, "ωB97M-V in C-PCM": 6.8}}], "net_reaction": {"about": "That bond's reaction with the neutral reagent, between separate molecules in the continuum with no explicit water, each at 1 mol/L but for water, which is pure. Against eight measured equilibria, ωB97M-V's net reactions are 28 kJ/mol (109%) too favourable for the four in which HF replaces a borate's OH, and 6 (47%) off on average for the rest.", "smiles": "O + [OH][Ge]([OH])([GeH3])[GeH3] >> [GeH4] + [OH][Ge]([OH])([OH])[GeH3]", "free_energy_at_25_C_kJ_per_mol": {"ωB97M-V": -26.6, "PBE0-D3(BJ)": -15.2, "r²SCAN-D4": -27.3, "LC-ωPBE-D3(BJ)": -22.6, "CCSD(T)": -22.3, "ωB97M-V in C-PCM": -28.3}, "energy_without_thermal_terms_by_ωB97M-V_kJ_per_mol": -6.7}, "starts_in_the_search": 10990, "series": ["Ge–GeH₃, with OH or GeH₃ on the centre, in which what changes is the number of GeH₃ groups on the centre", "Ge(GeH₃)–GeH₃, with H or OH on the centre, in which what changes is the number of OH groups on the centre", "Ge(GeH₃)–GeH₃, with OH or F on the centre, in which what changes is the number of F groups on the centre", "M(OH)₂ with two M′H₃ groups, one of which leaves, in which what changes is the elements M and M′", "Ge(GeH₃)(OH)₂–GeH₃ with each etchant"], "structures_ang": {"the separate cluster": ["O -1.349 -1.132 1.211", "Ge -0.415 0.057 0.174", "O -1.645 1.314 -0.341", "Ge 1.050 1.229 1.732", "Ge 0.430 -1.097 -1.813", "H -1.805 -1.797 0.670", "H -2.152 1.022 -1.116", "H 0.211 1.858 2.860", "H 2.054 0.228 2.332", "H 1.812 2.332 0.977", "H 1.154 -0.086 -2.721", "H 1.410 -2.206 -1.389", "H -0.755 -1.722 -2.577"], "the reactants' complex": ["O 0.079 1.813 -1.297", "Ge -0.150 0.580 0.083", "O -1.857 0.278 0.301", "Ge 1.053 -1.443 -0.632", "Ge 0.875 1.784 1.958", "O -2.736 -1.769 -1.037", "H -0.206 1.433 -2.143", "H -1.960 -2.141 -1.483", "H 0.984 -2.545 0.450", "H 2.546 -1.156 -0.912", "H 0.435 -2.024 -1.926", "H 0.811 0.932 3.244", "H 2.359 2.109 1.681", "H 0.138 3.114 2.235", "H -2.372 -0.966 -0.520"], "saddle 1": ["O 0.736 -1.175 1.640", "Ge 0.445 -0.497 -0.032", "O 1.536 -1.636 -1.017", "Ge 1.372 1.748 -0.281", "Ge -1.766 -1.029 -0.912", "O -0.961 0.772 1.840", "H 0.103 -0.563 2.113", "H 2.474 -1.442 -0.863", "H 0.304 2.709 -0.844", "H 1.849 2.286 1.084", "H 2.577 1.749 -1.250", "H -1.679 -1.960 -2.142", "H -2.489 0.265 -1.333", "H -2.608 -1.731 0.174", "H -1.891 0.504 1.823"], "intermediate 1": ["O -1.836 -0.734 -0.074", "Ge 0.051 -0.107 -0.400", "O 1.836 0.581 -0.902", "Ge -0.876 2.157 -0.505", "Ge 0.895 -1.172 1.644", "O 0.094 -1.152 -1.937", "H -0.761 -1.607 -1.995", "H 2.483 -0.141 -0.915", "H -1.346 2.620 0.895", "H -2.116 2.210 -1.427", "H 0.127 3.216 -1.019", "H 0.005 -2.345 2.124", "H 0.961 -0.154 2.809", "H 2.329 -1.725 1.455", "H -1.847 -1.648 0.248"], "saddle 2": ["O -2.557 1.149 -0.969", "Ge -1.045 0.248 -0.411", "O -0.902 -0.595 -2.016", "Ge 0.529 1.961 0.307", "Ge 1.407 -1.676 0.315", "O -1.891 -0.782 0.834", "H -2.776 1.873 -0.364", "H -0.142 -1.198 -1.975", "H 1.745 1.907 -0.634", "H 0.964 1.630 1.744", "H -0.110 3.368 0.260", "H 1.205 -2.670 1.546", "H 2.017 -2.761 -0.682", "H 2.799 -1.076 0.799", "H -1.244 -1.378 1.246"], "intermediate 2": ["O -1.840 0.244 0.500", "Ge -0.322 1.081 0.960", "O -0.998 2.745 1.185", "Ge 1.595 0.868 -0.525", "Ge -0.785 -2.363 -1.370", "O 0.166 0.495 2.607", "H -1.623 -0.571 -0.039", "H -0.312 3.376 1.455", "H 2.649 1.900 -0.091", "H 2.142 -0.560 -0.398", "H 1.113 1.149 -1.954", "H -0.026 -1.989 -2.731", "H -1.588 -3.594 -2.012", "H 0.411 -3.274 -0.815", "H -0.581 0.491 3.228"], "saddle 3": ["O -1.503 -0.308 0.905", "Ge -0.232 0.869 1.126", "O -1.105 2.477 1.184", "Ge 1.619 0.890 -0.457", "Ge -0.957 -2.171 -1.523", "O 0.523 0.688 2.784", "H -1.271 -1.116 -0.141", "H -0.484 3.215 1.286", "H 1.074 1.221 -1.856", "H 2.648 1.956 -0.039", "H 2.288 -0.496 -0.479", "H -2.080 -3.176 -1.965", "H 0.277 -3.135 -1.404", "H -0.644 -1.457 -2.886", "H -0.153 0.543 3.465"], "the products' complex": ["O -0.853 -1.366 1.595", "Ge -1.615 -1.121 -0.067", "O -2.164 0.640 -0.046", "Ge 0.115 -1.382 -1.778", "Ge 1.495 1.866 1.063", "O -3.028 -2.093 -0.124", "H 0.005 -0.917 1.659", "H -1.404 1.244 -0.081", "H -0.515 -1.282 -3.182", "H 0.788 -2.763 -1.640", "H 1.194 -0.291 -1.641", "H 1.737 0.352 1.189", "H 2.819 2.568 0.714", "H 0.472 2.129 -0.056", "H 0.954 2.417 2.393"]}, "run_times": ["search by a learned potential (OrbMol-v2) plus a model of solvation, 3 runs (11 to 15 atoms): 85 to 1,024 s each on 16 vCPUs (AMD EPYC, Intel Xeon).", "convergence of saddles, with the descents to their ends, by B3LYP-D4 in C-PCM water, in PySCF, 3 runs (15 atoms): 365 to 605 s each on 8 vCPUs (Intel Xeon).", "relaxation of the lowest candidates by B3LYP-D4 in C-PCM water, in PySCF, 4 runs (15 atoms): 224 to 302 s each on 8 vCPUs (AMD EPYC, Intel Xeon).", "vibrations by B3LYP-D4 in C-PCM water, in PySCF, 8 runs (13 to 15 atoms): 180 to 263 s each on 16 vCPUs (AMD EPYC, Intel Xeon).", "relaxation of the lowest candidates by B3LYP-D4 in C-PCM water, in PySCF, 5 runs (2 to 13 atoms): 13 to 264 s each on 4 vCPUs (AMD EPYC).", "search by a learned potential (OrbMol-v2) plus a model of solvation, 3 runs (2 to 5 atoms): 10 to 15 s each on 4 vCPUs (AMD EPYC).", "vibrations by B3LYP-D4 in C-PCM water, in PySCF, 4 runs (2 to 11 atoms): 4 to 210 s each on 4 vCPUs (AMD EPYC).", "def2-TZVPD single points in PySCF, in four functionals in SMD water, and in ωB97M-V also in C-PCM and a vacuum, 12 runs (2 to 15 atoms): 11 to 340 s each on 4 vCPUs (AMD EPYC)."]}